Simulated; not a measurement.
{"formula": "ScTaO4", "space_group": "P2/c", "property": "pair of antisites", "of": {"defect": "Sc and Ta on each other's sites", "charge": 0}, "method": {"name": "r²SCAN supercell, relaxed in a fixed cell", "program": "dft", "known_error": "It wasn't checked against measurement; in seven tests a larger cell changed it by up to 0.34 eV, and may change it by more where the two atoms aren't neighbours or leave their sites."}, "notes": ["Two nearby atoms of unlike elements, from among Sc and Ta, were exchanged in a supercell of 96 atoms that repeats every 11.2 Å, and all atoms were relaxed in the fixed cell.", "Only the neutral defect was calculated, though in a crystal with a gap a charged one may cost less.", "The values leave out spin–orbit coupling.", "The remaining notes are on the crystal's structure and ground state.", "In a wide-gap oxide of Ti, V, Nb, Ta, Mo or W, the gap in r²SCAN is typically 0 to 15% below the measured edge of absorption, by our tests."], "caution": "The crystal's structure or ground state is in some doubt; see the notes after the results.", "structure": {"cell": {"a": 4.807, "b": 5.69, "c": 5.11, "beta": 91.42}, "sites": [["Sc", "2e", 0, 0.1771, 0.25], ["Ta", "2f", 0.5, 0.6778, 0.25], ["O", "4g", 0.2358, 0.1159, 0.5944], ["O", "4g", 0.2824, 0.3932, 0.0646]], "relaxed_in": "r²SCAN", "starting_structure": "a calculated one from the Materials Project"}, "values": {"energy_to_exchange_two_nearby_atoms_eV": 0.96}, "ground_state": {"method": "r²SCAN", "program": "dft", "energy_above_hull_meV_per_atom": 0, "magnetic_order": "none"}, "notes_on_the_results": {"notes": ["The cheapest pair is Sc–Ta (3.56 Å), whose exchange takes 0.96 eV.", "The mean distance to the atoms that were nearest to each site goes from 2.12 to 2.01 Å with Ta on Sc's site (6 O, which end at 1.88 to 2.12 Å) and from 1.94 to 2.07 Å with Sc on Ta's site (4 O).", "The crystal's gap in r²SCAN is 4.66 eV, and the swap leaves no level deep in it, and no free electrons or holes. Its empty levels lie down to about 0.2 eV under the conduction band, and its filled levels lie up to about 0.1 eV above the valence band.", "A learned potential (PET-OMat) gave DFT its first guesses, and found no other low minimum by pushing the atoms around this pair, leaving aside any in which it goes back. Also relaxed: Sc–Ta (3.72 Å), 0.13 eV higher; Sc–Ta (3.65 Å), 0.17 eV higher.", "The remaining notes are on the crystal's structure and ground state.", "Learned potentials relaxed some other structures of this formula and put them higher, and DFT didn't calculate them, so one may still be lower."]}, "run_times": {"this_property": ["The learned potential PET-OMat, relaxations of a supercell with an antisite pair (96 atoms, 3 defect positions): 73 s on 16 vCPUs (AMD EPYC).", "r²SCAN relaxation in a fixed cell, 4 runs (96 atoms, 9 k-points): from 2.2 min (4 steps) to 3.5 min (6 steps) on 16 vCPUs (AMD EPYC), summing to 11 min.", "r²SCAN single point, 8 runs (96 atoms): from 53 s (16 k-points) to 6.6 min (9 k-points, spin-polarised) on 16 vCPUs, summing to 23 min.", "r²SCAN single point, 2 runs (12 atoms): 5 s (72 k-points) and 7 s (128 k-points) on 4 vCPUs (AMD EPYC).", "Together these used 9.3 vCPU-hours.", "Its runs, timed or not, include those on the perfect crystal."]}}